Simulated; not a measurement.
{"formula": "BaRhSbO6", "space_group": "P312", "property": "refractive index and optical absorption", "method": {"name": "r²SCAN by independent particles, moved to HSE06's gap, without excitons, local fields, phonons or spin–orbit coupling", "program": "dft", "known_error": "We have no test on magnets, and in our tests on 54 other crystals with direct gaps over 1.2 eV, it missed the refractive index measured below the gap by 3% on average."}, "notes": ["Spin–orbit coupling, which is left out, may change the gap and this spectrum.", "The onsets share the error of HSE06's gap. In our one test on a magnet of a 4d or 5d metal HSE06's gap was about 2 eV wider than the measured one, and in 44 magnetic insulators of 3d metals it missed by 0.7 eV on average.", "The remaining notes are on the crystal's structure and ground state.", "The magnetic orders were compared without spin–orbit coupling, which is strong on Rh, and can change which is lowest.", "r²SCAN can choose the wrong magnetic order, or give one to a crystal that really has none."], "caution": "Some of these results are doubtful; see the notes after them.", "structure": {"cell": {"a": 5.269, "c": 5.772}, "sites": [["Ba", "1a", 0, 0, 0], ["Rh", "1d", "1/3", "2/3", 0.5], ["Sb", "1f", "2/3", "1/3", 0.5], ["O", "6l", 0.0051, 0.3908, 0.3065]], "relaxed_in": "r²SCAN", "starting_structure": "a calculated one from the Alexandria database"}, "values": {"refractive_index_at_long_wavelengths": 2.3, "electronic_permittivity": 5.31, "refractive_index_at_589_nm": 1.9, "refractive_index_at_589_nm_by_polarisation": {"across c": 1.65, "along c": 2.39}, "birefringence_at_long_wavelengths": 0.27, "birefringence_at_589_nm": 0.747, "abbe_number": null, "onset_of_direct_absorption_at_1_per_μm_eV": 1.73, "onset_above_band_gap_eV": 0.03, "onset_of_direct_absorption_at_10_per_μm_eV": 1.74, "direct_absorption_at_589_nm_per_μm": 13, "efficiency_of_an_ideal_solar_cell_0.5_μm_thick_by_direct_absorption_percent": 27.7}, "ground_state": {"method": "r²SCAN", "program": "dft", "energy_above_hull_meV_per_atom": 50, "magnetic_order": "antiferromagnetic"}, "notes_on_the_results": {"notes": ["Every transition is moved up by 1.29 eV, which makes the least direct gap 1.73 eV, as in HSE06. The band gap in HSE06 is 1.70 eV, and without phonons nothing is absorbed between the two.", "The transition across r²SCAN's least direct gap is weak: its Kane energy 2|p|²/m is 0.07 eV, as a mean over polarisations (0.10 across c and 0.00 along c). No transition at that point up to 3.0 eV higher has a mean Kane energy of 1 eV. But absorption is strong just above that gap, so the transition across the least direct gap doesn't describe the edge.", "Some polarisation reaches 1 per μm at 1.73 eV, and at 2.21 eV all of them do, a spread of 0.48 eV. By axis, it is first reached at 1.73 eV across c and 2.21 eV along c.", "Up to 9 eV, the mean ε₂, smoothed, has 5 peaks, of which the lowest in energy and the most prominent are 5.0 at 1.9 eV, 3.6 at 3.6 eV, 5.9 at 6.2 eV and 4.2 at 7.2 eV.", "Light of 589 nm lies above the direct gap, so the index there is the real part of a complex one, which we haven't tested and which can change fast with the wavelength. The mean index doesn't rise from 656 nm to 486, where it is 2.52 and 2.19, so it has no Abbe number.", "The mean indices, the absorption, its onsets and the efficiency are from n and k averaged over the three principal polarisations, whose permittivities are the eigenvalues of the complex tensor. The electronic permittivity is the mean of those eigenvalues in the static limit, and so needn't be the mean index squared. At 589 nm the three polarisations have indices of 1.65, 1.65 and 2.39, and coefficients 4πk/λ of 19, 19 and 0.14 per μm. Where the polarisations differ much, a real film or powder can be far from their mean, depending on its grains' size and orientation.", "Sunlight (AM1.5G) offers 22.5 mA/cm² above the band gap of 1.70 eV, of which a film 500 nm thick on a mirror, with no reflection at its front, absorbs 21.5. With only the radiative loss of a perfect absorber with that gap, a film's efficiency would be 27.7%. That is as uncertain as the absorption near the edge.", "The shift exceeds the gap that it corrects, so the strength of the absorption near the edge is uncertain. Where that absorption is strong, the index is uncertain too, even at long wavelengths. In a magnet one shift for all transitions is crude, and those within an ion's own shell, which colour many such crystals, are missing. If p, d or f levels of Sb form a band edge, spin–orbit coupling mixes them, which can brighten a weak or forbidden transition, though not one that parity forbids, and can shrink the spread between polarisations.", "HSE06 can hold up moments and open a false gap in a compound of a 4d or 5d metal that is really a metal, as many ruthenates and molybdates are.", "The remaining notes are on the crystal's structure and ground state.", "Without a U, the gap in r²SCAN of a compound with moments on an open d shell can be several times too narrow."]}, "run_times": {"this_property": ["HSE06 single point with band energies (18 atoms, 32 k-points, bands at 2 k-points, spin-polarised): 74 s on 16 vCPUs (AMD EPYC).", "r²SCAN single point with independent-particle optics, 2 runs (18 atoms, 196 k-points, spin-polarised): 25 s (1 k-point for the optics, 42 empty bands) and 13 min (78 empty bands) on 16 vCPUs (AMD EPYC).", "Together these used 4.0 vCPU-hours."]}}